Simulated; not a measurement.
{"formula": "Zr6PdZn", "space_group": "Pm-3", "property": "electric field gradients and quadrupole couplings", "method": {"name": "r²SCAN", "program": "dft", "known_error": "In our tests on 74 crystals, none a known magnet or with a U, 83 quadrupole couplings lay typically 10% from the measured ones, but small ones can be far off, and in four salts with nearly degenerate d orbitals Fe's Mössbauer splittings were mostly 1.6 to 3 times too large."}, "notes": ["The gradients are for atoms at rest. Vzz is the tensor's principal value of largest size. A coupling is the size of eQVzz/h, for the isotope's tabulated quadrupole moment Q (Stone, IAEA, INDC(NDS)-0833, 2021).", "The gradients are those of the magnetic state, whose order, uneven filling of the orbitals or slight distortion can give a site a gradient or an asymmetry that the structure's symmetry forbids. Where it makes a site's atoms differ, the largest is given. An NQR line leaves out the hyperfine field of that order, which would split it."], "caution": "The crystal's structure or ground state is in some doubt; see the notes after the results.", "structure": {"cell": {"a": 5.48}, "sites": [["Zr", "6f", 0.2487, 0, 0.5], ["Pd", "1a", 0, 0, 0], ["Zn", "1b", 0.5, 0.5, 0.5]], "relaxed_in": "r²SCAN", "starting_structure": "a calculated one from the Alexandria database"}, "values": {"sites": {"Zr": {"Vzz_1e21_V_per_m2": 13.3, "asymmetry": 0.25, "Vzz_axis": "along ⟨100⟩ (towards a neighbouring Zr)", "isotope": "91Zr", "quadrupole_coupling_size_MHz": 56.8, "highest_NQR_line_MHz": 16.8}, "Pd": {"Vzz_1e21_V_per_m2": 0.0}, "Zn": {"Vzz_1e21_V_per_m2": 0.0}}}, "ground_state": {"method": "r²SCAN", "program": "dft", "energy_above_hull_meV_per_atom": 66, "magnetic_order": "ferromagnetic", "kind_of_order_is_decided_in_this_method": false}, "notes_on_the_results": {"notes": ["The remaining notes are on the crystal's structure and ground state.", "Another structure of this formula, one from Alexandria in space group I4/mmm, lies 35 meV per atom below the crystal.", "The magnetic order is undecided, since the lowest states are too close to rank with confidence. DFT often gives a metal weak moments that the real one lacks, so this one's may not be real."]}, "run_times": {"this_property": ["r²SCAN single point with electric field gradients, 2 runs (8 atoms, spin-polarised): 24 s (1,024 k-points) and 43 s (2,662 k-points) on 16 vCPUs (AMD EPYC)."]}}